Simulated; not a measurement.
{"formula": "Y2Ti4Ga3N3", "space_group": "C2/c", "property": "Bader charges", "method": {"name": "r²SCAN, with Bader's analysis of the density", "program": "our DFT code", "known_error": "In our tests on over 100 crystals, our DFT code's and VASP's mean charges of an element differed by 0.01 e in the median, and by about 0.3 e at most, in perchlorates, where our DFT code's match a calculation with all the electrons."}, "notes": ["A Bader charge is not an oxidation state: in a salt it's usually smaller, and in an alloy it also counts how the atoms share the space.", "Our own script averages the atoms' charges, and gives any maximum of the density on a bond between two like atoms of a non-metal or metalloid to those atoms.", "Electrons between the atoms, as in an electride, count as an atom's unless the density has a maximum there."], "values": {"mean_charges_e": {"Y": 1.65, "Ti": 1.45, "Ga": -1.11, "N": -1.92}, "mean_basin_volumes_Å3": {"Y": 14.7, "Ti": 10.1, "Ga": 22.2, "N": 12.5}}, "structure": {"cell": {"a": 9.457, "b": 5.456, "c": 13.835, "beta": 103.2}, "sites": [["Y", "8f", 0.0425, 0.0809, 0.886], ["Ti", "8f", 0.1089, 0.4083, 0.0771], ["Ti", "8f", 0.2285, 0.4204, 0.4229], ["Ga", "4e", 0, 0.4332, 0.25], ["Ga", "8f", 0.2427, 0.1586, 0.2509], ["N", "4c", 0.25, 0.25, 0], ["N", "8f", 0.0865, 0.2596, 0.4998]], "relaxed_in": "r²SCAN", "starting_structure": "a calculated one from the Open Quantum Materials Database"}, "ground_state": {"method": "r²SCAN", "program": "our DFT code", "energy_above_hull_meV_per_atom": 18, "magnetic_order": "none"}, "run_times": {"this_property": ["Our DFT code, r²SCAN single point with Bader charges (24 atoms, 288 k-points): 31 s on 16 vCPUs (AMD EPYC)."]}}